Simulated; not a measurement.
{"step": "COOH* → CO2* + H*", "face": "δ-Ni₂Si(100)", "about": "Part of a network of reactions for the thermal atomic layer deposition of Ni2Si on itself. The slab was cut from the crystal at rev-vdW-DF2's lattice (a = 5.016, b = 3.715, c = 7.040 Å), and is 6.9 Å thick, with its lowest 44% of atoms held and Ni outermost. In rev-vdW-DF2 it had the lowest surface energy, by only 1 to 3%, of 57 endings of 9 low-index faces that aren't polar, each in its smallest cell, at chemical potentials midway between those of the film's equilibria with its two neighbouring solids. In rev-vdW-DF2's tests of this slab with Cl, CO and an adatom, a finer k-mesh than the energies' moved an energy of adsorption by up to 0.007 eV (0.5%), a wider cell (where the site was the same) by 0.009 eV (0.7%), and more held layers by 0.07 eV (5.0%), where the percentages are of those energies' mean size. The film is taken to be this form of the crystal, though it may grow in another, or be amorphous.", "method": "Plane-wave PAW DFT in our DFT code. rev-vdW-DF2 made the structures and vibrations, from starts that learned potentials proposed, and r²SCAN+rVV10, optB88-vdW and RPBE are single points on those structures. optB88-vdW is close kin to rev-vdW-DF2, so their agreement shows little, and RPBE has no dispersion, so it binds large fragments too weakly. A star marks what is adsorbed. Each fragment is alone in its cell on a clean face, where a film that grows is crowded and rough. Energies are electronic, with no zero-point energy unless they say so. The slab is Ni48Si24, with its lowest 32 atoms held, in a cell of 1.05 nm² by 22.5 Å, with a dipole correction. Its k-mesh is 2×2 shifted for structures and 3×3 for energies, which are extrapolated from a Gaussian smearing of 0.2 eV. Each energy had a search for lower electronic states. rev-vdW-DF2's also tested for a magnet, and the other methods have spin only where it found one. Wavenumbers are with the slab held still, so by the reduced mass the stretch of a bond to one of its atoms is too low, by up to about half where that atom is much the lighter. Reactants and products are each at their lowest found, and apart, from runs that aren't among those timed here. Atoms count as bonded within 1.22 times the sum of their covalent radii plus 0.1 Å, and hollows of different stacking aren't told apart.", "search": "The learned potential PET-MAD began 18 scans and 40 guesses with the bonds half made, and refined the lowest, which it also tried at 24 other places. Another learned potential climbed from 32 copies of the lowest tops. DFT tried 3 of the lowest paths, and a lower one may exist. Moves between sites and conformers are taken to be faster than the step. One calculator jumped between all these structures, which is the likely cause of any warning on its trajectory's energy.", "known_errors": ["Against 15 barriers of small molecules on Ru, Rh, Ir and NiAl, derived from measurements (three are those of functionals that match molecular beams, one of them RPBE), the mean absolute error was 0.41 eV (46% of the mean size) in rev-vdW-DF2, 0.50 (55%) in r²SCAN+rVV10, 0.35 (39%) in optB88-vdW and 0.16 (18%) in RPBE. On average rev-vdW-DF2 put the 7 from the gas 0.56 eV (77%) too low, the 5 splittings on the surface 0.29 eV (31%) too low and the 3 recombinations 0.28 eV (22%) too high. In rev-vdW-DF2, 29 differences between them of over 0.2 eV (0.87 on average) were 58% off, and 86% had the right sign. So rev-vdW-DF2 missed our pass mark (0.2 eV and 25%, with differences under 50% off and 85% right in sign). RPBE met it. Trends between faces are barely tested. No measured case had a halogen, a precursor or a large ligand, or was on Mo or a silicide.", "A random 162 steps were searched again on PET-MAD alone, about three times as hard and from another seed. In rev-vdW-DF2 its top was over 0.1 eV lower (about 14% of a typical barrier) in 24, and that much higher in 11. Only 10 of the lower ones were converged saddles that lead to the products, and those were at most 0.5 eV lower.", "As a test of the program alone, VASP made r²SCAN+rVV10 single points on the same structures for 1099 steps of smaller fragments without spin. Its barriers differed from our DFT code's by a mean 0.004 eV (0.6% of their mean size), and by at most 0.03."], "outcome": "The top is a saddle that was converged on DFT's forces, with a negative curvature along its mode. DFT relaxations from its two sides gave the structures before and after it. Those could stop at 0.05 eV/Å, so either may be a shelf and no true minimum.", "top_above_the_reactants_eV": {"rev-vdW-DF2": 1.18, "r²SCAN+rVV10": 1.23, "optB88-vdW": 1.23, "RPBE": 1.18, "range": "0.05 eV, 4% of their mean size (0.05 eV without RPBE)"}, "reaction_energy_eV": {"rev-vdW-DF2": 0.06, "r²SCAN+rVV10": 0.0, "optB88-vdW": 0.11, "RPBE": 0.07, "range": "0.11 eV, of values near zero (0.11 eV without RPBE)", "signs": "too near zero to tell"}, "rates": {"about": "By transition-state theory, at kT/h over the highest in free energy of the top and the two sides, with no tunnelling, diffusion or count of equivalent paths. Where two fragments meet, a constant is per site, and is to be multiplied by both coverages. The adsorbate's atoms vibrate harmonically on a rigid slab, with imaginary modes and those under 50 cm⁻¹ raised to that, which understates the entropy of what is loosely bound.", "°C": [200, 300, 400], "forward": {"rev-vdW-DF2_zero_point_change_to_the_top_eV": -0.21, "rev-vdW-DF2_prefactor_over_the_top_at_300_°C_per_s": "1.4e+13", "log10_rate_constant_per_s": {"rev-vdW-DF2": [2.7, 4.6, 5.9], "r²SCAN+rVV10": [2.2, 4.2, 5.6], "optB88-vdW": [2.1, 4.1, 5.5], "RPBE": [2.7, 4.6, 6.0], "range": [0.6, 0.5, 0.5], "range_without_RPBE": [0.6, 0.5, 0.4]}}, "backward": {"rev-vdW-DF2_zero_point_change_to_the_top_eV": -0.06, "rev-vdW-DF2_prefactor_over_the_top_at_300_°C_per_s": "9.6e+12", "log10_rate_constant_per_s": {"rev-vdW-DF2": [1.6, 3.6, 5.1], "r²SCAN+rVV10": [0.4, 2.7, 4.2], "optB88-vdW": [1.6, 3.6, 5.0], "RPBE": [1.8, 3.8, 5.2], "range": [1.4, 1.1, 1.0], "range_without_RPBE": [1.2, 0.9, 0.9]}}}, "in_rev-vdW-DF2": {"apart": {"COOH*": "O to 1 Ni; C to 1 Ni", "H*": "H to 2 Ni", "CO2*": "O to 1 Ni (×2); C to 1 Ni"}, "along_the_path": {"before": {"eV_against_the_top_on_the_structures_mesh": -0.71, "parting_O3–H4_Å": 0.98, "bonded": "C to 1 Ni"}, "top": {"eV_against_the_top_on_the_structures_mesh": 0.0, "parting_O3–H4_Å": 1.39, "bonded": "O to 1 Ni; C to 1 Ni; H to 1 Ni"}, "after": {"eV_against_the_top_on_the_structures_mesh": -0.88, "parting_O3–H4_Å": 3.14, "bonded": "H to 1 Ni and 1 Si"}}, "at_the_top": {"bonds_to_the_slab_Å": {"O1–Ni(s)": [2.13], "C2–Ni(s)": [1.89], "H4–Ni(s)": [1.72]}, "own_bonds_Å": {"O1–C2": 1.23, "C2–O3": 1.25}, "bader_charge_e": -0.35, "bader_charges_e": {"O1": -1.02, "C2": 1.57, "O3": -1.06, "H4": 0.16}, "work_function_eV": {"clean": 4.95, "with_it": 5.39}, "d_band_centre_of_the_bonded_atoms_when_clean_eV": -1.33, "largest_move_of_a_slab_atom_Å": 0.16, "wavenumbers_cm-1": "1223i 74 103 147 237 297 485 683 766 900 1198 1729", "structure_Å": "O1 0.00 0.00 2.24; C2 0.41 -1.03 1.70; O3 0.84 -2.14 2.07; H4 1.37 -2.80 0.97; Ni(s) 0.10 -0.06 0.11; Ni(s) 2.74 -2.50 -0.01"}}, "run_times": ["a search for a fragment's poses with the learned potential PET-MAD (76 atoms): 725 s on 16 vCPUs (AMD EPYC).", "a search for a step's saddles with the learned potential PET-MAD (76 atoms): 817 s on 16 vCPUs (AMD EPYC).", "rev-vdW-DF2 search for a saddle and its ends in our DFT code, with the learned potential PET-MAD choosing the steps (76 atoms): 815 s on 16 vCPUs (Intel Xeon).", "rev-vdW-DF2 relaxation of a slab in our DFT code (72 atoms): 23 s on 16 vCPUs (AMD EPYC).", "rev-vdW-DF2 single point on a slab in our DFT code, with a search for lower electronic states, 3 runs (72 to 76 atoms): 21 to 455 s each on 16 vCPUs (AMD EPYC, Intel Xeon).", "r²SCAN+rVV10 single point on a slab in our DFT code, with a search for lower electronic states, 2 runs (72 to 76 atoms): 89 to 344 s each on 16 vCPUs (AMD EPYC, Intel Xeon).", "optB88-vdW single point on a slab in our DFT code, with a search for lower electronic states, 2 runs (72 to 76 atoms): 32 to 65 s each on 16 vCPUs (AMD EPYC, Intel Xeon).", "RPBE single point on a slab in our DFT code, with a search for lower electronic states, 2 runs (72 to 76 atoms): 26 to 44 s each on 16 vCPUs (AMD EPYC, Intel Xeon).", "searches for saddles and their ends with a learned potential, and not DFT (76 atoms): 17 s on one shared H100.", "rev-vdW-DF2 force constants of an adsorbate by finite differences in our DFT code (76 atoms): 276 s on 16 vCPUs (AMD EPYC)."]}